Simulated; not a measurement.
{"formula": "MoSeS", "space_group": "R3m", "property": "relaxed structure and formation energy", "method": {"name": "r²SCAN+rVV10", "program": "dft", "known_error": "On layered crystals in our tests, it missed measured formation enthalpies by 0.08 eV per atom and volumes by 1.9% on average. Its competing phases and elements may have used one too. Put on one zero, their energies agreed within 0.13 meV per atom in nine of ten, but about one magnetic run in fifty ended in another state."}, "notes": ["A learned potential took the relaxation's first steps, and DFT finished it. No distortion of lower symmetry was looked for, except any that an order of spins or orbitals brings, so the crystal may be unstable against one.", "The hull is built from a list of measured and predicted phases of these elements, in the same method. Most of those were relaxed by a learned potential and then loosely by DFT, which in a few left the potential's cell as it was.", "In our tests the cohesive energies of 22 transition metals missed by 0.4 eV per atom on average, and a compound carries its elements' errors in proportion.", "The formation energy is relative to bcc Mo, trigonal Se and orthorhombic S₈."], "caution": "Some of these results are doubtful; see the notes after them.", "structure": {"cell": {"a": 3.241, "c": 19.07}, "sites": [["Mo", "3a", 0, 0, 0], ["Se", "3a", 0, 0, 0.2447], ["S", "3a", 0, 0, 0.4131]], "relaxed_in": "r²SCAN+rVV10", "before_relaxation": {"source": "a calculated one from the Open Quantum Materials Database", "space_group": "R3m", "cell": {"a": 3.253, "c": 19.463}, "sites": [["Mo", "3a", 0, 0, 0], ["Se", "3a", 0, 0, 0.2456], ["S", "3a", 0, 0, 0.4118]]}}, "values": {"formation_energy_eV_per_atom": -0.866, "energy_above_hull_meV_per_atom": 7, "cohesive_energy_eV_per_atom": 4.79, "band_gap_eV": 0.94, "gap_is_direct": false, "least_direct_gap_eV": 1.67, "density_g_per_cm3": 5.95, "volume_Å3_per_atom": 19.27, "magnetic_order": "none", "dimensions_of_bonding": 2, "is_polar": true, "nearest_neighbours_Å": {"Mo–S": 2.41, "Mo–Se": 2.52}, "neighbours": {"Mo": "3 S at 2.41 Å, 3 Se at 2.52 Å and 6 Mo at 3.24 Å [MoS₃Se₃ trigonal prism]", "Se": "3 Mo at 2.52 Å", "S": "3 Mo at 2.41 Å"}, "lowest_mixture_of_other_formulas": [{"formula": "Mo3Se4S2", "space_group": "Cmcm", "share_of_atoms": 0.75, "formation_energy_eV_per_atom": -0.834, "structure_is_from": "our own calculations"}, {"formula": "MoS2", "space_group": "P6_3/mmc", "share_of_atoms": 0.25, "formation_energy_eV_per_atom": -0.991, "structure_is_from": "the Materials Project"}], "energy_above_that_mixture_meV_per_atom": 7}, "measured": ["Measured on MoSSe (P3m1): band gap 1.96 eV (film, 1 layer, 13 K, scanning tunnelling spectroscopy).", "Measured on MoSSe (Janus 1H monolayer, P3m1): optical gap 1.75 eV (monolayer, 77 K, photoluminescence)."], "notes_on_the_results": {"notes": ["Through its 3 Se and 3 S, Mo shares edges with 6 Mo.", "The strongest bonds, judged by their lengths, form layers, and the shortest contact between those is Se–S at 3.66 Å.", "Another structure of this formula, one from the Materials Project in space group P-6m2, lies 5 meV per atom above the crystal, which counts as a tie, and has nearly the same volume.", "No moments survive from a start with parallel spins.", "The band gap is indirect, from the zone-boundary point k = (0, 0, 1.5) to a point near k = (0.18, 0.18, 0). The least direct gap lies at a point near k = (0.33, 0.33, 0). Here k is in the reciprocal axes of the conventional cell.", "At its size, the gap in r²SCAN+rVV10 is typically 20 to 40% too narrow, by our tests, and can be under half the real one."]}, "run_times": {"relaxation_and_ground_state": ["The learned potential PET-MAD, first guess at the structure, which DFT may not use (3 atoms): 10 s on 4 vCPUs (Intel Xeon).", "r²SCAN+rVV10 single point (3 atoms, 196 k-points, spin-polarised): 6 s on 4 vCPUs (AMD EPYC).", "r²SCAN+rVV10 relaxation, 3 runs (3 atoms): from 6 s (196 k-points, 2 steps) to 12 s (722 k-points, 4 steps) on 4 vCPUs (AMD EPYC), summing to 28 s.", "r²SCAN+rVV10 single point with band energies, 2 runs (3 atoms, 196 k-points): 5 s (bands at 37 k-points) and 9 s (bands at 151 k-points) on 4 vCPUs (AMD EPYC).", "Together these used 3.9 vCPU-minutes."]}}